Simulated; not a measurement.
{"formula": "LaMgCu2Ga2", "space_group": "P-3m1", "property": "electric field gradients and quadrupole couplings", "method": {"name": "r²SCAN", "program": "dft", "known_error": "In our tests on 74 crystals, 83 quadrupole couplings of various elements lay typically 10% from the measured ones, and within 25% four times in five, though small ones can be far off."}, "notes": ["The gradients are for atoms at rest. Vzz is the tensor's principal value of largest size. A coupling is the size of eQVzz/h, for the isotope's tabulated quadrupole moment Q (Stone, IAEA, INDC(NDS)-0833, 2021)."], "caution": "Some of these results are doubtful; see the notes after them.", "values": {"sites": {"La": {"Vzz_1e21_V_per_m2": -3.59, "asymmetry": 0.0, "isotope": "139La", "quadrupole_coupling_size_MHz": 17.9, "highest_NQR_line_MHz": 3.83}, "Mg": {"Vzz_1e21_V_per_m2": 0.17, "asymmetry": 0.0, "isotope": "25Mg", "quadrupole_coupling_size_MHz": 0.832, "highest_NQR_line_MHz": 0.25}, "Cu": {"Vzz_1e21_V_per_m2": 0.99, "asymmetry": 0.0, "Vzz_axis": "along c (towards a neighbouring Ga)", "isotope": "63Cu", "quadrupole_coupling_size_MHz": 5.29, "highest_NQR_line_MHz": 2.65}, "Ga": {"Vzz_1e21_V_per_m2": 3.96, "asymmetry": 0.0, "isotope": "69Ga", "quadrupole_coupling_size_MHz": 16.4, "highest_NQR_line_MHz": 8.18}}}, "structure": {"cell": {"a": 4.264, "c": 7.179}, "sites": [["La", "1a", 0, 0, 0], ["Mg", "1b", 0, 0, 0.5], ["Cu", "2d", "1/3", "2/3", 0.3266], ["Ga", "2d", "1/3", "2/3", 0.7068]], "relaxed_in": "r²SCAN", "starting_structure": "a calculated one from the Alexandria database"}, "ground_state": {"method": "r²SCAN", "program": "dft", "energy_above_hull_meV_per_atom": 53, "magnetic_order": "none"}, "notes_on_the_results": {"notes": ["At Cu, a coarser mesh of k-points changes the gradient by 10%.", "By Löwdin's projections, Cu's d orbitals hold 9.72 electrons, and dxy + dx²−y² − (dxz + dyz)/2 − dz² is −0.02, with z along the axis of Vzz. These counts move charge from anions to cations, so they compare only between sites with like neighbours, and to about 0.03 electron. A positive imbalance makes Vzz more positive, but uneven p orbitals, which aren't counted, often outweigh it.", "At La, Mg and Ga, a coarser mesh of k-points may change the gradient by up to a quarter, or by 0.04 × 10²¹ V/m² where it is small."]}, "run_times": {"this_property": ["r²SCAN single point with electric field gradients (6 atoms, 4,356 k-points): 15 s on 16 vCPUs (AMD EPYC).", "r²SCAN single point with electric field gradients (6 atoms, 2,025 k-points): 20 s on 4 vCPUs (AMD EPYC).", "r²SCAN single point (6 atoms, 972 k-points): 19 s on 4 vCPUs (AMD EPYC).", "Together these used 6.6 vCPU-minutes."]}}